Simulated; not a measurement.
{"formula": "DyMn6Ge6", "space_group": "P6/mmm", "property": "magnetic moments under pressure", "method": {"name": "r²SCAN, from cells of slightly less and more volume with the shape and atoms relaxed, at 0 K", "program": "our DFT code", "known_error": "In our tests of r²SCAN on three strongly magnetic metals, the net moment's fall with pressure was within 12% of the measured one in two of them, but three times too small in YFe₂, and in 29 crystals whose d ln m/d ln V was 1 or more, another meta-GGA found no magnetic order in half, and typically differed by a factor of two in the rest; none of those tests used our PAW files with 4f in the core."}, "notes": ["r²SCAN can give V, Cr or Mn moments that are too large, or that the real metal lacks, and may then make it far too soft. In one test, on ten metals in which a third or more of the atoms were of those elements and had at least 1 μB, three bulk moduli were 24 to 43% below the measured ones, and the rest within 18%.", "The remaining notes are on the crystal's structure and ground state.", "Dy is calculated as trivalent, with its 4f electrons held in the core, so their moment and levels are left out. Its PAW file is pslibrary's, regenerated with an added f projector that was set by agreement with VASP.", "r²SCAN can give a metal moments that are too large, or that the real one lacks, and can choose the wrong order."], "structure": {"cell": {"a": 5.178, "c": 8.139}, "sites": [["Dy", "1a", 0, 0, 0], ["Mn", "6i", 0.5, 0, 0.2515], ["Ge", "2c", "1/3", "2/3", 0], ["Ge", "2d", "1/3", "2/3", 0.5], ["Ge", "2e", 0, 0, 0.3444]], "relaxed_in": "r²SCAN", "starting_structure": "a measured one from the Crystallography Open Database"}, "values": {"log_moment_slope_with_log_volume": 1.02, "hydrostatic_bulk_modulus_GPa": 133}, "ground_state": {"method": "r²SCAN", "program": "our DFT code", "energy_above_hull_meV_per_atom": 30, "magnetic_order_without_4f_moments": "antiferromagnetic"}, "notes_on_the_results": {"notes": ["With 2% less and more volume (steps of 0.02 in ln V), and the shape and atoms relaxed, in the same magnetic order, the pressure changes by +2.80 and −2.50 GPa, which is a bulk modulus of 133 GPa. Each 1% of volume changes a by 0.36% and c by 0.29%.", "The integral of the spin density's size, which is 1.30 μB per atom, changes by −1.98% when squeezed and by +2.12% when stretched, so d ln m/d ln V is 1.02."]}, "run_times": {"this_property": ["Our DFT code, r²SCAN relaxation in a fixed cell, 5 runs (26 atoms, 300 k-points, spin-polarised): from 57 s (2 steps) to 96 s (3 steps) on 16 vCPUs (AMD EPYC), summing to 6.3 min."]}}